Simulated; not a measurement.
{"formula": "CuSCN", "space_group": "P6_3mc", "property": "point defect", "of": {"defect": "Cl on S's site"}, "method": {"name": "HSE06 supercell at one k-point, with the atoms held where r²SCAN left them after a search in PBEsol, and corrected for its size", "program": "VASP 6.6.1, with our DFT code for the band gap and the permittivities, and pydefect 0.10.1 for the correction", "known_error": "Twenty donors' levels were 0.13 eV from measured ones on average, but the eight deeper than 0.1 eV were 0.3 off and the worst 1.2."}, "notes": ["Charges from +1 to −1 were calculated, in a supercell of 56 atoms whose images lie 10.0 Å apart. There, at one mean-value k-point, away from Γ, VASP relaxed eleven defect structures with PBEsol, and then, with r²SCAN, the best at each charge that the defect held. A relaxation stops, often at its first step in the second functional, once it is predicted to gain under 4 meV more in the first or 8 meV in the second, and that gain is counted. One that runs out of steps may have up to 50 meV left. The size correction (after Kumagai and Oba) uses a static permittivity of 4.8 to 6.4 by axis.", "Only the nearest neighbours are listed, so longer bonds may be left out.", "The remaining notes are on the crystal's structure and ground state.", "r²SCAN puts Cu's and Ag's filled d levels too high, so such a compound's gap is typically 0.6 to 1.1 eV too narrow, and can close."], "caution": "Some of these results are doubtful; see the notes after them.", "structure": {"cell": {"a": 3.789, "c": 10.915}, "sites": [["Cu", "2b", "1/3", "2/3", 0], ["C", "2b", "1/3", "2/3", 0.2793], ["N", "2b", "1/3", "2/3", 0.1726], ["S", "2b", "1/3", "2/3", 0.4315]], "relaxed_in": "r²SCAN", "starting_structure": "a calculated one from the Materials Project"}, "values": {"host_band_gap_eV": 3.2, "stable_charges": [0, -1], "transition_levels": [{"charges": "0/-1", "above_valence_band_eV": 1.06, "below_conduction_band_eV": 2.14}]}, "ground_state": {"method": "r²SCAN", "program": "our DFT code", "energy_above_hull_meV_per_atom": 286, "magnetic_order": "none"}, "notes_on_the_results": {"notes": ["VASP then ran HSE06 on two of the defect's structures and on the perfect cell, with the atoms held. Those are the states that were stable in r²SCAN or might become so, and the hybrid hasn't tested any other charge. The valence-band top is the perfect cell's highest level, moved by r²SCAN's step from its k-point to the true top, and the gap of 3.2 eV is HSE06's by our DFT code.", "As the Fermi level rises through the gap, the defect's charge goes from 0 to −1. (0/−1) lies 1.06 eV above the valence-band top and 2.14 eV below the conduction-band bottom. No positive state was found to be stable in the gap.", "Counting from the valence-band top, the study from r²SCAN's energies, in the same gap, has (0/−1) at 1.05 eV.", "At a charge of 0, with one unpaired electron and 60% of the atoms' spin on one Cu, it has 3 Cu at 2.34 Å, where S had 1 C at 1.66 Å and 3 Cu at 2.31 Å (of which 1 C is now 2.89 Å away), and lies 0.9 Å off the site, and one C atom has moved 1.1 Å off its site. At a charge of −1, it has 3 Cu at 2.31 to 2.63 Å, where S had 1 C at 1.66 Å and 3 Cu at 2.31 Å (of which 1 C is now 3.06 Å away), and lies 1.1 Å off the site, and one C atom has moved 1.0 Å off its site.", "HSE06 often makes so wide a gap too narrow, by a few tenths of an eV or, in the widest, by over 2 eV, so levels may lie further from one edge or both than is given, and one just inside the true gap may be missed."]}, "run_times": {"this_property": ["Our DFT code, r²SCAN single point (8 atoms, 108 k-points): 6 s on 4 vCPUs (Intel Xeon 6975P-C).", "Our DFT code, HSE06 single point with band energies (8 atoms, 108 k-points, bands at 2 k-points): 28 s on 16 vCPUs (AMD EPYC).", "Our DFT code, r²SCAN single point with band energies (8 atoms, 192 k-points, bands at 4 k-points): 6 s on 4 vCPUs (Intel Xeon 6975P-C).", "Our DFT code, r²SCAN DFPT Γ-point phonons, permittivity and Born charges with their ground state (8 atoms, 147 k-points, further k-points of its own for the field's response): 1.9 min on 4 vCPUs (Intel Xeon Platinum 8259CL).", "pydefect, finite-size charge corrections, 11 runs: 2 to 3 s each on 4 vCPUs, summing to 23 s.", "Its runs, timed or not, include those on the perfect crystal, and the semilocal search for the defect's structures."]}}